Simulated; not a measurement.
{"formula": "Pr4O4Se3", "space_group": "Amm2", "property": "effective masses", "method": {"name": "r²SCAN without spin–orbit coupling or phonons, as the bare bands' conductivity masses, averaged over each edge's carriers at 300 K", "program": "Our DFT code and BoltzTraP2 26.3.1", "known_error": "We have no test with 4f electrons in the core, and in our tests against HSE06 with spin–orbit coupling, r²SCAN's mean masses were 8% off for the electrons of 12 semiconductors and 13% off for the holes of nine, which were mostly too light."}, "notes": ["A carrier's mass is the harmonic mean over directions.", "The distance to the next band is the least at one k-point, among the states within 0.1 eV of the edge.", "Real 4f levels, which are left out, can lie within the gap, and then take the place of a band edge.", "Coordinates of k are in the reciprocal axes of the conventional cell.", "The remaining notes are on the crystal's structure and ground state.", "Pr is calculated as trivalent, with its 4f electrons held in the core, so their moment and levels are left out. Its PAW file is pslibrary's, regenerated with an added f projector that was set by agreement with VASP.", "The gap in r²SCAN is typically 20 to 30% too narrow, by our tests."], "caution": "Some of these results are doubtful; see the notes after them.", "values": {"electron_mass_mₑ": 0.27, "electron_masses_by_direction_mₑ": {"along a": 0.098, "along b": 1.8, "along c": 3.4}, "electron_density_of_states_mass_mₑ": 0.73, "effective_density_of_conduction_states_at_300_K_per_cm3": 1.6e+19, "conduction_bottom_at": "zone-boundary point k = (0.5, 0, 0)", "distance_to_the_next_conduction_band_eV": 1.32, "hole_mass_mₑ": 0.66, "hole_masses_by_direction_mₑ": {"along a": 0.37, "along b": 0.63, "along c": 3.9}, "hole_density_of_states_mass_mₑ": 1.4, "effective_density_of_valence_states_at_300_K_per_cm3": 4.3e+19, "valence_top_at": "zone-boundary point k = (0.5, 0, 0)", "distance_to_the_next_valence_band_eV": 0.05}, "structure": {"cell": {"a": 8.551, "b": 4.058, "c": 13.087}, "sites": [["Pr", "2a", 0, 0, 0], ["Pr", "2b", 0.5, 0, 0.0171], ["Pr", "4c", 0.2366, 0, 0.6838], ["O", "2a", 0, 0, 0.5878], ["O", "2b", 0.5, 0, 0.6154], ["O", "4c", 0.2438, 0, 0.0878], ["Se", "2a", 0, 0, 0.3116], ["Se", "4c", 0.3549, 0, 0.3556]], "relaxed_in": "r²SCAN", "starting_structure": "a measured one from the Crystallography Open Database"}, "ground_state": {"method": "r²SCAN", "program": "our DFT code", "energy_above_hull_meV_per_atom": 0, "magnetic_order_without_4f_moments": "none"}, "notes_on_the_results": {"notes": ["HSE06 puts the valence top near k = (0.5, 0.39, 0.94), so the holes' masses may differ from these."]}, "run_times": {"this_property": ["Our DFT code, r²SCAN single point with band energies (11 atoms, 48 k-points, bands at 56 k-points): 13 s on 4 vCPUs (AMD EPYC).", "Our DFT code, r²SCAN single point with band energies, 5 runs (11 atoms, 48 k-points): from 10 s (bands at 252 k-points) to 22 s (bands at 248 k-points) on 16 vCPUs (AMD EPYC), summing to 81 s.", "BoltzTraP2, band interpolation and Boltzmann transport (11 atoms, 3 bands, 699 irreducible k-points): 20 s on 4 vCPUs (Intel Xeon).", "Together these used 24 vCPU-minutes."]}}